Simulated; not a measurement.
{"formula": "Sr4SbNTe", "space_group": "Cmcm", "property": "effective masses", "method": {"name": "r²SCAN+rVV10 without spin–orbit coupling or phonons, as the bare bands' conductivity masses, averaged over each edge's carriers at 300 K", "program": "The DFT code and BoltzTraP2 26.3.1", "known_error": "In our tests against HSE06 with spin–orbit coupling, r²SCAN's mean masses were 8% off for the electrons of 12 semiconductors and 13% off for the holes of nine, which were mostly too light."}, "notes": ["A carrier's mass is the harmonic mean over directions.", "The distance to the next band is the least at one k-point, among the states within 0.1 eV of the edge.", "Spin–orbit coupling on its heavy atoms can change the masses markedly.", "Coordinates of k are in the reciprocal axes of the conventional cell.", "The remaining notes are on the crystal's structure and ground state.", "Without spin–orbit coupling, a narrow gap in r²SCAN+rVV10 of a compound of Sb, Te, Hg or Tl can be too wide as well as too narrow."], "values": {"electron_mass_mₑ": 0.33, "electron_masses_by_direction_mₑ": {"along c": 0.25, "along a": 0.25, "along b": 0.87}, "electron_density_of_states_mass_mₑ": 0.37, "effective_density_of_conduction_states_at_300_K_per_cm3": 5.6e+18, "conduction_bottom_at": "zone-boundary point k = (0, 1, 0)", "distance_to_the_next_conduction_band_eV": 0.63, "hole_mass_mₑ": 0.57, "hole_masses_by_direction_mₑ": {"along c": 0.44, "along a": 0.44, "along b": 1.6}, "hole_density_of_states_mass_mₑ": 0.89, "effective_density_of_valence_states_at_300_K_per_cm3": 2.1e+19, "valence_top_at": "Γ", "distance_to_the_next_valence_band_eV": 0.0}, "structure": {"cell": {"a": 7.178, "b": 16.815, "c": 7.179}, "sites": [["Sr", "4c", 0, 0.0883, 0.25], ["Sr", "4c", 0, 0.4061, 0.25], ["Sr", "8d", 0.25, 0.25, 0], ["Sb", "4c", 0, 0.89, 0.25], ["N", "4c", 0, 0.253, 0.25], ["Te", "4c", 0, 0.6083, 0.25]], "relaxed_in": "r²SCAN+rVV10", "starting_structure": "a calculated one from the Alexandria database"}, "ground_state": {"method": "r²SCAN+rVV10", "program": "dft", "energy_above_hull_meV_per_atom": 26, "magnetic_order": "none"}, "run_times": {"this_property": ["r²SCAN+rVV10 single point with band energies, 6 runs (14 atoms, 75 k-points): from 9 s (bands at 36 k-points) to 44 s (bands at 165 k-points) on 16 vCPUs (AMD EPYC), summing to 2.4 min.", "BoltzTraP2, band interpolation and Boltzmann transport (14 atoms, 4 bands, 672 irreducible k-points): 14 s on 4 vCPUs (AMD EPYC).", "Together these used 39 vCPU-minutes."]}}